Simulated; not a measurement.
{"formula": "Tl2OsF6", "space_group": "P-3m1", "property": "effective masses", "method": {"name": "r²SCAN without spin–orbit coupling or phonons, as the bare bands' conductivity masses, averaged over each edge's carriers at 300 K", "program": "The DFT code and BoltzTraP2 26.3.1"}, "notes": ["A carrier's mass is the harmonic mean over directions.", "The distance to the next band is the least at one k-point, among the states within 0.1 eV of the edge.", "The masses are averaged over magnetic domains.", "Spin–orbit coupling on its heavy atoms can change the masses markedly.", "The moments are held in their order, which a real crystal may have lost at 300 K. Another order, even of nearly the same energy, can halve or double a heavy mass.", "Values are capped at 50 mₑ. A heavier mass is only rough, and the interpolation's noise can make it far too light.", "The remaining notes are on the crystal's structure and ground state.", "With spin–orbit coupling a gap in r²SCAN is usually too narrow, so it needn't be nearer the real one than the gap without.", "The magnetic orders were compared without spin–orbit coupling, which is strong on Os, and can change which is lowest.", "r²SCAN can choose the wrong magnetic order, or give one to a crystal that really has none."], "caution": "Some of these results are doubtful; see the notes after them.", "values": {"electron_mass_mₑ": 41, "electron_masses_by_direction_mₑ": {"in the ab plane": 30, "along c": "over 50"}, "electron_density_of_states_mass_mₑ": 27, "effective_density_of_conduction_states_at_300_K_per_cm3": 3.5e+21, "distance_to_the_next_conduction_band_of_its_spin_eV": 0.0, "hole_mass_mₑ": 21, "hole_masses_by_direction_mₑ": {"in the ab plane": "over 50", "along c": 7.5}, "hole_density_of_states_mass_mₑ": 15, "effective_density_of_valence_states_at_300_K_per_cm3": 1.5e+21, "distance_to_the_next_valence_band_of_its_spin_eV": 0.56}, "structure": {"cell": {"a": 6.062, "c": 4.66}, "sites": [["Tl", "2d", "1/3", "2/3", 0.2927], ["Os", "1a", 0, 0, 0], ["F", "6i", 0.1594, 0.8406, 0.784]], "relaxed_in": "r²SCAN", "starting_structure": "a calculated one, made by putting other elements into a structure from the Materials Project or the Crystallography Open Database and relaxing it with the learned potential PET-OMat"}, "ground_state": {"method": "r²SCAN", "program": "dft", "energy_above_hull_meV_per_atom": 11, "magnetic_order": "antiferromagnetic", "kind_of_order_is_decided_in_this_method": false}, "notes_on_the_results": {"notes": ["Electrons: 30.4 mₑ in the ab plane and 130 along c, with a harmonic mean of 40.9. Their density-of-states mass, with all bands and valleys, is 26.8 mₑ. At the edge's own wavevector, the next band of its spin lies 0.06 eV higher. Among the states within 0.1 eV of the edge, that vertical distance falls to zero.", "Holes: 160 mₑ in the ab plane and 7.54 along c, with a harmonic mean of 20.7. Their density-of-states mass, with all bands and valleys, is 15.4 mₑ. At the edge's own wavevector, the next band of its spin lies 0.56 eV lower. Among the states within 0.1 eV of the edge, that vertical distance is no smaller.", "The gap of these bands, 0.71 eV, is well under HSE06's, 2.21, so their edges may be other states than the real ones, or have other shapes.", "The magnetic cell is twice as large as the crystal's primitive cell. That folds the bands, so the next band can be the same one, brought from another wavevector.", "The remaining notes are on the crystal's structure and ground state.", "The magnetic order is undecided, since the lowest states are too close to rank with confidence.", "Without a U, the gap in r²SCAN of a compound with moments on an open d shell can be several times too narrow."], "on_the_method": {"known_error": "We have no test on magnets or on bands as narrow as its electrons' and holes', whose masses depend strongly on the functional, and whose real carriers often hop as small polarons."}}, "run_times": {"this_property": ["r²SCAN single point with band energies, 4 runs (18 atoms, 126 k-points, spin-polarised): from 26 s (bands at 57 k-points) to 1.7 min (bands at 320 k-points) on 16 vCPUs (Intel Xeon), summing to 4.3 min.", "BoltzTraP2, band interpolation and Boltzmann transport (18 atoms, 6 bands, 165 irreducible k-points): 3 s on 4 vCPUs (Intel Xeon).", "Together these used 69 vCPU-minutes."]}}